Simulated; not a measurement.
{"formula": "La2MgSiO6", "space_group": "R-3", "property": "dielectric response", "method": {"name": "r²SCAN perturbation theory, at 0 K", "program": "dft", "known_error": "In our tests against measurements, in r²SCAN, electronic permittivities of main-group and closed-shell compounds were typically 4% too high (65 crystals), and static ones from 20 to 40 were 16% off (20, mostly measured at room temperature)."}, "notes": ["The indices and the reflectance, at normal incidence, hold well below the gap and above the vibrations, and the polarisability is by Clausius and Mossotti's relation. A single permittivity is a mean over directions, and the single index and the reflectance follow from the mean electronic permittivity. The principal indices are listed lowest first, and the birefringence is their spread.", "Tensors have x along a and y in the plane of a and b, and a Born tensor is that of the atom at its site's listed position, with a row for each direction of the field.", "The listed frequencies are harmonic, at Γ and transverse, with each degenerate set given once. Stability away from Γ wasn't calculated.", "The remaining notes are on the crystal's structure and ground state.", "The gap in r²SCAN is typically 20 to 30% too narrow, by our tests."], "values": {"static_permittivity": 24.7, "electronic_permittivity": 4.36, "ionic_permittivity": 20.3, "refractive_index": 2.09, "principal_refractive_indices": [2.078, 2.095, 2.095], "birefringence": 0.017, "reflectance_below_the_gap": 0.124, "electronic_polarisability_Å3_per_formula_unit": 14.0, "static_permittivity_tensor": [[23.4, 0, 0], [0, 23.4, 0], [0, 0, 27.2]], "electronic_permittivity_tensor": [[4.39, 0, 0], [0, 4.39, 0], [0, 0, 4.32]], "born_charges_e": [{"site": "La", "mean": 4.37, "tensor": [[4.42, 0.02, 0], [-0.02, 4.42, 0], [0, 0, 4.26]]}, {"site": "Mg", "mean": 2.1, "tensor": [[2.12, 0.08, 0], [-0.08, 2.12, 0], [0, 0, 2.07]]}, {"site": "Si", "mean": 3.59, "tensor": [[3.6, -0.31, 0], [0.31, 3.6, 0], [0, 0, 3.56]]}, {"site": "O", "mean": -2.4, "tensor": [[-2.33, 0.02, -0.01], [-0.04, -2.52, 0.05], [-0.02, 0.05, -2.36]]}], "infrared_active_frequencies_cm-1": [160, 181, 319, 367, 386, 388, 548, 551, 653, 667], "permittivity_that_each_adds": [6.42, 9.96, 0.02, 0.08, 0.64, 1.6, 0.88, 0.36, 0.14, 0.22], "other_optical_frequencies_cm-1": [43, 138, 151, 176, 484, 486, 504, 772], "highest_polar_longitudinal_frequency_cm-1": 757}, "structure": {"cell": {"a": 5.399, "c": 13.144}, "sites": [["La", "6c", 0, 0, 0.2502], ["Mg", "3a", 0, 0, 0], ["Si", "3b", 0, 0, 0.5], ["O", "18f", 0.0219, 0.4745, 0.2452]], "relaxed_in": "r²SCAN", "starting_structure": "a calculated one from the Alexandria database"}, "ground_state": {"method": "r²SCAN", "program": "dft", "energy_above_hull_meV_per_atom": 38, "magnetic_order": "none"}, "notes_on_the_results": {"notes": ["Of the 20.3 that the ions add to the mean permittivity, 9.96 comes from the vibration at 181 cm⁻¹ (kinetic energy 51% O, 34% La and 10% Si) and 6.42 from that at 160 cm⁻¹ (53% O and 34% La). The polar vibrations' mean frequency, weighted by what each adds and taken over inverse squares, is 188 cm⁻¹.", "The lowest optical vibration's kinetic energy is 97% O, and the highest one's 100% O.", "The structure's symmetry forbids piezoelectricity."]}, "run_times": {"this_property": ["r²SCAN DFPT Γ-point phonons, permittivity and Born charges with their ground state (10 atoms, 98 k-points, further k-points of its own for the field's response): 32 s on 16 vCPUs (Intel Xeon)."]}}